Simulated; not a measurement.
{"material": "amorphous SiO₂/largely crystalline HfO₂ with an oxide layer of 75% Pr and 25% Sc", "family": "dipole layers between amorphous silica and largely crystalline hafnia", "design": {"dopant": "Pr", "codopant": "Sc", "share": 25}, "added_cations_1e14_per_cm2": {"Pr": 5.44, "Sc": 1.81}, "method": "Learned potentials made this structure. NEP89 quenched the two films, and PET-MAD relaxed them, and then, with every mass set to 25 u, melted the middle of the stack at 5000 K, held it at 3200 K for 4.5 ps, cooled it to 1400 K in 9 ps and then to 100 K, and relaxed it. r²SCAN in our DFT code at 500 eV (PAW, Γ point, dipole correction) then relaxed it for up to 12 steps, towards 0.12 eV/Å. Atoms tagged 0 stayed where the potentials put them, and those tagged 2 moved as one body. The undoped stacks' and crystalline oxides' values were calculated beforehand in our DFT code, with the same PAW files. A threshold shift is the vacuum step of a blank, which is the same stack with a layer of HfO₂, less this stack's. The learned potential is poor for open 4f shells, so it melted La in place of Pr, and only the DFT relaxation tells the two apart. There Pr is trivalent, with its 4f electrons held in the core, so their levels are left out of the gap.", "check_against_measurements": "This method missed its check: for six elements, differences between mean shifts were 0.32 V off, where 0.25 was allowed and predicting no change gives 0.44. That supports a large change's direction, and not its size. The other quantities are unchecked. No measured shift was compared for Pr. Measured with Sc alone, in other stacks: −0.05 V for a whole film of its oxide, with fixed charge taken out (Adachi et al., ECS Transactions 11(4), 157, 2007).", "limits": "There is no silicon channel, gate metal or fixed charge, and the layer was put at the interface by hand. The potentials have no explicit long-range electrostatics. PET-MAD's energies favour large dipoles more than r²SCAN's do, so it probably exaggerates differences between layers. The slab's free faces can set its gap. The melt's height is fixed by an assumed volume for each oxide, which the added thickness mostly repeats.", "note": "This is one small glass. Its step scatters from glass to glass by 0.6 to 1.2 V, depending on the layer, so only the mean of many is a prediction. A state's shares are as our DFT code divides it among the atoms, and another division would give other shares.", "caution": "Some of these results are doubtful; see the notes after them.", "zero_of_the_shifts": "The blank only adds HfO₂ to HfO₂, which should shift nothing, yet its vacuum step lies 0.26 ± 0.05 V from that of the stack with no layer, for an unknown cause. So the zero of these shifts is unsure by about that much, and those from the blank were mostly more negative than the measured ones.", "threshold_shift_of_all_cells_V": {"mean": -0.651, "standard_error": 0.072, "cells": 128, "mean_from_the_stack_with_no_layer": -0.387}, "r2SCAN": {"vacuum_step_hafnia_less_silica_eV": -1.055, "slab_gap_eV": 4.251, "highest_filled_state_shares": {"O": 0.96, "Si": 0.0, "Hf": 0.03, "Pr": 0.01, "Sc": 0.0}, "lowest_empty_state_shares": {"O": 0.4, "Si": 0.0, "Hf": 0.34, "Pr": 0.24, "Sc": 0.02}, "threshold_shift_V": -0.314, "largest_force_left_eV_per_angstrom": 0.07, "dopants": {"Pr": {"effective_coordination_number": 5.59, "oxygen_bond_angstrom": 2.456, "share_of_its_oxygens_on_Si": 0.44, "share_of_its_oxygens_on_Hf": 0.69}, "Sc": {"effective_coordination_number": 4.7, "oxygen_bond_angstrom": 2.056, "share_of_its_oxygens_on_Si": 0.3, "share_of_its_oxygens_on_Hf": 1.0}}, "Si_O_Si_bridges": 40, "oxygens_on_one_Si": 16, "O_O_bonds": 0}, "structure_from_the_learned_potentials": {"cell_angstrom": [10.5, 10.5, 29.0], "elements": "O O Si O O O O Si Si O O Si O O O Si O O Si Si Si O O Si O O O Si O O Si Si O O O O O Si Si O O O Si Si O O Si O O Si O O O O O O O O O Si O Si Si O O O O Si Si O O Si Hf O O O Hf Hf O O O Hf O Hf O Hf Hf O O Hf Hf O O O O Hf O O O O Hf Hf O Hf Hf O O O O O O O O O Hf Hf Hf Hf O O O O O Hf O O Hf O O O O Hf O O O Hf Hf O O O Hf O O O O Pr Sc O O Pr O O Sc O O Pr O O O Pr O Pr Pr O", "tags": "10001011101011000110110111110011001110110101000100010101111001010000100011221212111121222222212221121212211211221112122212211111111212221122122111111111111111111111", "positions_angstrom": [[9.467, 1.916, 11.077], [0.514, 7.755, 7.922], [7.578, 5.099, 5.96], [5.448, 2.96, 7.315], [0.132, 9.994, 10.716], [6.96, 9.418, 5.743], [1.26, 7.601, 11.32], [5.482, 1.362, 16.104], [2.581, 0.607, 9.362], [1.35, 4.02, 5.376], [2.202, 1.463, 12.665], [0.034, 3.964, 6.36], [1.416, 1.655, 9.732], [6.114, 0.999, 14.587], [3.249, 5.728, 5.606], [6.077, 6.374, 8.214], [7.47, 6.648, 5.387], [9.882, 6.058, 9.685], [9.498, 0.579, 10.161], [3.808, 7.034, 6.37], [5.544, 2.852, 10.792], [6.221, 7.297, 12.117], [5.039, 7.69, 5.542], [2.822, 0.278, 16.511], [2.402, 5.217, 11.764], [8.092, 10.222, 10.298], [6.723, 3.767, 11.385], [5.441, 7.689, 10.76], [6.71, 7.757, 7.647], [0.316, 5.029, 7.552], [6.622, 10.493, 9.676], [3.623, 0.935, 12.076], [4.504, 6.445, 7.744], [2.979, 3.756, 7.447], [0.047, 9.232, 19.838], [3.296, 0.089, 10.746], [9.428, 4.794, 12.707], [4.164, 3.02, 8.272], [0.372, 8.834, 11.814], [8.614, 0.018, 18.193], [4.05, 3.232, 5.124], [2.012, 6.107, 9.31], [5.555, 2.891, 5.708], [8.493, 9.372, 13.358], [9.461, 0.794, 8.554], [3.743, 1.508, 8.68], [9.966, 0.881, 7.025], [6.13, 1.382, 10.372], [0.534, 10.145, 6.712], [2.902, 4.169, 5.856], [2.411, 9.718, 8.452], [6.163, 6.484, 9.809], [6.595, 4.036, 5.196], [5.946, 2.782, 16.687], [0.008, 2.388, 6.748], [1.452, 0.27, 15.587], [5.748, 9.15, 10.097], [3.86, 7.331, 10.888], [4.365, 10.36, 13.038], [0.559, 6.25, 8.563], [9.084, 4.483, 5.795], [5.744, 10.044, 13.849], [1.488, 8.949, 7.366], [4.7, 3.685, 9.658], [8.576, 0.774, 6.215], [6.12, 1.372, 5.533], [6.996, 5.216, 7.496], [7.029, 0.372, 6.469], [2.416, 6.523, 10.845], [2.605, 8.134, 6.48], [6.599, 0.377, 8.094], [6.583, 7.89, 6.023], [2.134, 6.057, 16.725], [2.773, 2.055, 20.228], [6.414, 5.459, 23.868], [1.495, 0.211, 22.062], [7.176, 4.499, 16.09], [2.606, 8.958, 22.344], [9.101, 7.019, 18.83], [9.272, 3.709, 21.864], [6.946, 8.09, 17.736], [5.209, 8.154, 16.679], [3.175, 6.791, 14.97], [9.042, 3.789, 19.62], [3.972, 1.961, 23.833], [3.632, 7.188, 19.508], [0.019, 0.208, 23.45], [4.025, 0.212, 21.868], [9.22, 1.96, 23.824], [2.609, 1.961, 22.353], [7.856, 5.458, 22.341], [9.219, 5.464, 23.82], [6.415, 8.954, 23.869], [7.024, 9.905, 12.844], [1.163, 1.959, 23.876], [5.27, 0.205, 23.453], [4.022, 3.708, 21.869], [0.882, 7.618, 16.012], [8.809, 5.769, 15.775], [6.741, 3.706, 22.062], [7.17, 7.135, 19.548], [5.269, 7.206, 23.447], [8.621, 3.209, 15.257], [5.27, 3.707, 23.454], [7.858, 1.958, 22.346], [1.212, 4.834, 15.455], [7.777, 5.293, 20.328], [1.492, 3.709, 22.063], [2.755, 8.909, 20.303], [1.619, 7.038, 18.588], [9.269, 7.208, 21.857], [6.742, 0.207, 22.059], [8.056, 2.03, 20.216], [7.505, 8.973, 20.265], [9.984, 4.555, 14.664], [0.017, 3.709, 23.452], [3.672, 0.19, 19.681], [2.606, 5.46, 22.347], [1.161, 5.461, 23.87], [9.273, 0.212, 21.862], [0.144, 5.01, 19.798], [4.02, 7.206, 21.863], [6.414, 1.955, 23.873], [1.761, 3.749, 19.537], [1.126, 9.382, 13.168], [5.392, 1.202, 19.391], [9.666, 0.51, 19.727], [9.308, 0.288, 13.523], [2.785, 5.406, 20.295], [5.42, 6.124, 19.526], [0.148, 2.739, 13.621], [0.017, 7.208, 23.444], [4.817, 8.998, 18.865], [1.488, 7.209, 22.052], [3.972, 8.956, 23.819], [7.856, 8.957, 22.339], [0.702, 0.887, 13.869], [2.43, 4.315, 17.838], [6.74, 7.208, 22.051], [1.164, 8.955, 23.869], [0.201, 7.267, 19.937], [9.221, 8.959, 23.814], [3.97, 5.461, 23.824], [0.071, 2.35, 19.329], [3.389, 9.284, 16.19], [9.184, 8.112, 16.723], [6.666, 10.199, 18.731], [5.966, 6.236, 15.968], [8.375, 8.614, 14.726], [5.726, 3.59, 19.512], [6.462, 4.266, 14.186], [3.884, 6.877, 17.508], [2.132, 8.448, 14.828], [4.446, 2.348, 11.922], [3.848, 1.374, 15.898], [8.278, 6.023, 11.259], [9.326, 8.376, 12.279], [5.861, 10.473, 16.875], [7.705, 4.065, 18.13], [5.077, 6.028, 13.841], [5.496, 8.693, 14.682], [0.97, 3.309, 11.348], [7.88, 2.505, 13.137], [2.542, 0.477, 18.058]]}, "structure_after_r2SCAN": {"cell_angstrom": [10.5, 10.5, 29.0], "elements": "O O Si O O O O Si Si O O Si O O O Si O O Si Si Si O O Si O O O Si O O Si Si O O O O O Si Si O O O Si Si O O Si O O Si O O O O O O O O O Si O Si Si O O O O Si Si O O Si Hf O O O Hf Hf O O O Hf O Hf O Hf Hf O O Hf Hf O O O O Hf O O O O Hf Hf O Hf Hf O O O O O O O O O Hf Hf Hf Hf O O O O O Hf O O Hf O O O O Hf O O O Hf Hf O O O Hf O O O O Pr Sc O O Pr O O Sc O O Pr O O O Pr O Pr Pr O", "tags": "10001011101011000110110111110011001110110101000100010101111001010000100011221212111121222222212221121212211211221112122212211111111212221122122111111111111111111111", "positions_angstrom": [[9.406, 1.854, 11.081], [0.514, 7.755, 7.922], [7.578, 5.099, 5.96], [5.448, 2.96, 7.315], [0.108, 9.951, 10.707], [6.96, 9.418, 5.743], [1.271, 7.576, 11.294], [5.473, 1.235, 16.118], [2.586, 0.6, 9.366], [1.35, 4.02, 5.376], [2.17, 1.382, 12.693], [0.034, 3.964, 6.36], [1.423, 1.639, 9.751], [6.11, 0.907, 14.593], [3.249, 5.728, 5.606], [6.077, 6.374, 8.214], [7.47, 6.648, 5.387], [9.894, 6.052, 9.692], [9.465, 0.529, 10.153], [3.808, 7.034, 6.37], [5.533, 2.797, 10.802], [6.259, 7.228, 12.101], [5.039, 7.69, 5.542], [2.802, 0.139, 16.518], [2.298, 5.144, 11.687], [8.075, 10.148, 10.261], [6.718, 3.706, 11.396], [5.441, 7.632, 10.769], [6.71, 7.757, 7.647], [0.316, 5.029, 7.552], [6.599, 10.445, 9.67], [3.599, 0.881, 12.088], [4.504, 6.445, 7.744], [2.979, 3.756, 7.447], [0.063, 9.057, 19.866], [3.293, 0.057, 10.741], [9.376, 4.674, 12.72], [4.164, 3.02, 8.272], [0.345, 8.775, 11.79], [8.652, -0.193, 18.188], [4.05, 3.232, 5.124], [2.036, 6.137, 9.257], [5.555, 2.891, 5.708], [8.462, 9.277, 13.337], [9.461, 0.794, 8.554], [3.743, 1.508, 8.68], [9.966, 0.881, 7.025], [6.118, 1.325, 10.388], [0.534, 10.145, 6.712], [2.902, 4.169, 5.856], [2.411, 9.718, 8.452], [6.168, 6.444, 9.806], [6.595, 4.036, 5.196], [5.924, 2.653, 16.725], [0.008, 2.388, 6.748], [1.43, 0.168, 15.601], [5.719, 9.095, 10.091], [3.871, 7.234, 10.936], [4.343, 10.3, 13.043], [0.559, 6.25, 8.563], [9.084, 4.483, 5.795], [5.722, 9.96, 13.844], [1.488, 8.949, 7.366], [4.709, 3.659, 9.668], [8.576, 0.774, 6.215], [6.12, 1.372, 5.533], [6.996, 5.216, 7.496], [7.029, 0.372, 6.469], [2.395, 6.473, 10.814], [2.605, 8.134, 6.48], [6.599, 0.377, 8.094], [6.583, 7.89, 6.023], [2.136, 5.915, 16.714], [2.782, 1.877, 20.227], [6.432, 5.277, 23.863], [1.513, 0.029, 22.057], [7.144, 4.366, 16.099], [2.624, 8.776, 22.339], [9.126, 6.856, 18.826], [9.29, 3.527, 21.859], [6.95, 7.958, 17.746], [5.201, 8.046, 16.693], [3.156, 6.65, 14.933], [9.07, 3.614, 19.611], [3.99, 1.779, 23.827], [3.643, 7.008, 19.492], [0.038, 0.026, 23.444], [4.043, 0.03, 21.863], [9.238, 1.778, 23.818], [2.627, 1.779, 22.348], [7.874, 5.276, 22.335], [9.237, 5.282, 23.814], [6.434, 8.772, 23.864], [6.991, 9.815, 12.824], [1.181, 1.777, 23.871], [5.289, 0.023, 23.448], [4.04, 3.526, 21.864], [0.878, 7.487, 16.006], [8.786, 5.656, 15.809], [6.759, 3.524, 22.056], [7.198, 6.957, 19.534], [5.287, 7.024, 23.442], [8.588, 3.106, 15.282], [5.288, 3.525, 23.449], [7.876, 1.776, 22.341], [1.169, 4.694, 15.472], [7.794, 5.102, 20.324], [1.51, 3.527, 22.058], [2.776, 8.724, 20.298], [1.622, 6.863, 18.579], [9.288, 7.026, 21.852], [6.76, 0.025, 22.054], [8.056, 1.859, 20.198], [7.504, 8.794, 20.26], [9.947, 4.446, 14.68], [0.035, 3.527, 23.447], [3.678, 0.019, 19.679], [2.624, 5.278, 22.341], [1.18, 5.279, 23.865], [9.292, 0.03, 21.856], [0.161, 4.829, 19.797], [4.038, 7.024, 21.857], [6.433, 1.773, 23.868], [1.783, 3.576, 19.526], [1.081, 9.301, 13.166], [5.398, 1.018, 19.397], [9.69, 0.33, 19.717], [9.274, 0.194, 13.5], [2.796, 5.238, 20.289], [5.44, 5.961, 19.498], [0.077, 2.617, 13.645], [0.035, 7.026, 23.439], [4.81, 8.85, 18.828], [1.507, 7.027, 22.047], [3.99, 8.774, 23.814], [7.874, 8.775, 22.333], [0.672, 0.774, 13.896], [2.422, 4.169, 17.83], [6.758, 7.026, 22.046], [1.182, 8.773, 23.864], [0.22, 7.088, 19.942], [9.239, 8.777, 23.809], [3.988, 5.279, 23.819], [0.089, 2.171, 19.324], [3.362, 9.147, 16.18], [9.166, 7.931, 16.705], [6.683, 10.03, 18.73], [5.982, 6.156, 15.98], [8.361, 8.497, 14.692], [5.793, 3.383, 19.525], [6.42, 4.147, 14.207], [3.885, 6.738, 17.486], [2.119, 8.309, 14.803], [4.418, 2.293, 11.918], [3.841, 1.237, 15.924], [8.253, 5.925, 11.24], [9.299, 8.296, 12.235], [5.875, 10.348, 16.874], [7.725, 3.924, 18.122], [5.138, 6.014, 13.86], [5.469, 8.603, 14.67], [0.931, 3.201, 11.437], [7.891, 2.416, 13.131], [2.526, 0.31, 18.069]]}, "notes_on_the_results": {"known_limit": "Where our DFT code holds a lanthanide's 4f shell in the core, it uses pslibrary's PAW files with an added f projector. That projector was set by agreement with VASP, so a repeat in VASP isn't wholly independent. "}, "run_times": ["melt and quench of 2 cells with the learned potential PET-MAD, 64 runs (164 atoms): 2,229 to 6,141 s each on 4 vCPUs (AMD EPYC, Intel Xeon).", "r²SCAN relaxation in our DFT code, 128 runs (164 atoms): 141 to 1,591 s each on 16 vCPUs (AMD EPYC, Intel Xeon).", "HSE06 single point in our DFT code, 4 runs (164 atoms): 401 to 1,098 s each on 16 vCPUs (AMD EPYC, Intel Xeon)."]}